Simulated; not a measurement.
{"formula": "BiMg2ZrO6", "space_group": "R3", "property": "a calculation that gave no result", "of": {"calculation": "the phonons' Boltzmann equation", "settings": {"functional": "r2SCAN", "temperature": 300, "grain": 100}}, "method": {"name": "the phonons' Boltzmann equation, for the crystal as relaxed in r²SCAN", "program": "dft"}, "notes": ["The remaining notes are on the crystal's structure and ground state.", "r²SCAN can choose the wrong magnetic order, or give one to a crystal that really has none."], "caution": "The crystal's structure or ground state is in some doubt; see the notes after the results.", "structure": {"cell": {"a": 5.389, "c": 14.334}, "sites": [["Bi", "3a", 0, 0, 0], ["Mg", "3a", 0, 0, 0.2135], ["Mg", "3a", 0, 0, 0.7162], ["Zr", "3a", 0, 0, 0.5035], ["O", "9b", 0.029, 0.6708, 0.7804], ["O", "9b", 0.0612, 0.364, 0.2777]], "relaxed_in": "r²SCAN", "starting_structure": "a calculated one from the Alexandria database"}, "ground_state": {"method": "r²SCAN", "program": "dft", "energy_above_hull_meV_per_atom": 82, "magnetic_order": "ferromagnetic", "kind_of_order_is_decided_in_this_method": false}, "notes_on_the_results": {"notes": ["The conductivity isn't settled, since in 12 of the 71 pairs of displaced supercells the electrons settled with other magnetic moments than the crystal's at rest.", "The remaining notes are on the crystal's structure and ground state.", "The magnetic order is undecided, since the lowest states are too close to rank with confidence.", "The gap depends on the order: in r²SCAN and on the same k-points, another state, with opposed spins and no net moment, has a gap that is 0.19 eV wider.", "In r²SCAN, a gap as narrow as this crystal's is often half the real one, or less.", "By the formula's charges, its Bi has a partly filled s shell, so in the real crystal those ions may split into two valences, and have no moments. In our tests the lowest forms of BaBiO₃, SrBiO₃ and BiO₂ had two Bi sites and no moments."]}, "run_times": {"this_calculation": ["Drawing of randomly displaced supercells: 1 s on 4 vCPUs (AMD EPYC).", "r²SCAN single point, 146 runs (spin-polarised): from 18 s (30 atoms, 50 k-points) to 2.5 min (50 atoms, 50 k-points) on 16 vCPUs, summing to 2.5 h.", "Together these used 41 vCPU-hours."]}}